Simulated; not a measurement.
{"formula": "NiRu2Pt", "space_group": "Pmma", "property": "Mössbauer parameters", "of": {"nucleus": "99Ru"}, "method": {"name": "r²SCAN", "program": "dft", "known_error": "In our tests its isomer shifts missed 11 measured ones by 0.06 mm/s on average, of a range of 1.9."}, "notes": ["The parameters are for atoms at rest. Velocities are for the γ ray of 89.4 keV. The coupling is eQVzz, for the excited level's tabulated quadrupole moment Q of +231 mb (Stone, IAEA, INDC(NDS)-0833, 2021). A site's number counts its element's sites in the structure's order.", "The hyperfine field rests on the calculated magnetic order, leaves out its orbital and dipolar parts, which can be as large, and isn't given as a value. In our tests on two oxides, with parallel spins, it was 0.9 and 2.9 times the measured one.", "The isomer shift is against Ru metal, from the density at the nucleus by a straight line that is fitted to the measured shifts of 11 sites. Four of those are complex ions, which we calculated in salts of our own choice. We haven't compared this nucleus's calculated couplings with measured ones.", "Spin–orbit coupling is left out, which can move the gradients at and beside Pt. In our tests it moved some heavy elements' by next to nothing, and Bi's in Bi₂Se₃ by over half.", "The gradients are those of the magnetic state, whose order, uneven filling of the orbitals or slight distortion can give a site a gradient or an asymmetry that the structure's symmetry forbids.", "Where the asymmetry is near 1, the signs and Vzz's axis say little."], "caution": "The crystal's structure or ground state is in some doubt; see the notes after the results.", "values": {"sites": {"Ru1": {"isomer_shift_mm_per_s": 0.0, "quadrupole_coupling_mm_per_s": 0.08, "Vzz_1e21_V_per_m2": 1.0, "asymmetry": 0.58, "Vzz_axis": "along a", "contact_hyperfine_field_T": null}, "Ru2": {"isomer_shift_mm_per_s": 0.0, "quadrupole_coupling_mm_per_s": 0.07, "Vzz_1e21_V_per_m2": 0.87, "asymmetry": 0.88, "Vzz_axis": "along b", "contact_hyperfine_field_T": null}}, "mean_isomer_shift_mm_per_s": 0.0}, "structure": {"cell": {"a": 3.764, "b": 3.724, "c": 7.602}, "sites": [["Ni", "2e", 0.25, 0, 0.1284], ["Ru", "2e", 0.25, 0, 0.6179], ["Ru", "2f", 0.25, 0.5, 0.3807], ["Pt", "2f", 0.25, 0.5, 0.8741]], "relaxed_in": "r²SCAN", "starting_structure": "a calculated one from the Alexandria database"}, "ground_state": {"method": "r²SCAN", "program": "dft", "energy_above_hull_meV_per_atom": 83, "magnetic_order": "antiferromagnetic"}, "notes_on_the_results": {"notes": ["At Ru1, a coarser mesh of k-points changes the quadrupole coupling by 0.01 mm/s.", "At Ru1 the calculation gives a contact hyperfine field of size 1.6 T.", "At Ru2 the calculation gives a contact hyperfine field of size 2.5 T.", "By Löwdin's projections, Ru1's d orbitals hold 7.18 electrons, and dxy + dx²−y² − (dxz + dyz)/2 − dz² is −0.03, with z along the axis of Vzz; Ru2's d orbitals hold 7.20 electrons, and dxy + dx²−y² − (dxz + dyz)/2 − dz² is −0.03, with z along the axis of Vzz. These counts move charge from anions to cations, so they compare only between sites with like neighbours, and to about 0.03 electron. A positive imbalance makes Vzz more positive, but uneven p orbitals, which aren't counted, often outweigh it.", "The remaining notes are on the crystal's structure and ground state.", "DFT often gives a metal weak moments that the real one lacks, so this one's may not be real."]}, "run_times": {"this_property": ["r²SCAN single point with electric field gradients, 2 runs (16 atoms, spin-polarised): 50 s (462 k-points) and 2.8 min (864 k-points) on 16 vCPUs (Intel Xeon).", "r²SCAN single point (16 atoms, 400 k-points, spin-polarised): 2.1 min on 16 vCPUs (Intel Xeon).", "Together these used 92 vCPU-minutes."]}}